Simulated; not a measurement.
{"formula": "YFeRuGe2", "space_group": "I-4m2", "property": "Mössbauer parameters", "of": {"nucleus": "99Ru"}, "method": {"name": "r²SCAN", "program": "dft", "known_error": "In our tests its isomer shifts missed 11 measured ones by 0.06 mm/s on average, of a range of 1.9."}, "notes": ["The parameters are for atoms at rest. Velocities are for the γ ray of 89.4 keV. The coupling is eQVzz, for the excited level's tabulated quadrupole moment Q of +231 mb (Stone, IAEA, INDC(NDS)-0833, 2021).", "The hyperfine field rests on the calculated magnetic order, leaves out its orbital and dipolar parts, which can be as large, and isn't given as a value. In our tests on two oxides, with parallel spins, it was 0.9 and 2.9 times the measured one.", "The isomer shift is against Ru metal, from the density at the nucleus by a straight line that is fitted to the measured shifts of 11 sites. Four of those are complex ions, which we calculated in salts of our own choice. We haven't compared this nucleus's calculated couplings with measured ones.", "The gradients are those of the magnetic state, whose order, uneven filling of the orbitals or slight distortion can give a site a gradient or an asymmetry that the structure's symmetry forbids.", "The remaining notes are on the crystal's structure and ground state.", "r²SCAN puts the magnetic metals Cr, Fe and Co too low in energy beside many of their compounds, so one that has been made can seem unstable, most of all where that element is among its competing phases.", "r²SCAN can give a metal moments that are too large, or that the real one lacks, and can choose the wrong order."], "structure": {"cell": {"a": 3.985, "c": 10.737}, "sites": [["Y", "2a", 0, 0, 0], ["Fe", "2c", 0, 0.5, 0.25], ["Ru", "2d", 0, 0.5, 0.75], ["Ge", "4e", 0, 0, 0.3823]], "relaxed_in": "r²SCAN", "starting_structure": "a calculated one from the Open Quantum Materials Database"}, "values": {"sites": {"Ru": {"isomer_shift_mm_per_s": -0.43, "quadrupole_coupling_mm_per_s": 0.03, "Vzz_1e21_V_per_m2": 0.38, "asymmetry": 0.43, "Vzz_axis": "at 33° to its shortest bond (to Ge)", "contact_hyperfine_field_T": null}}}, "ground_state": {"method": "r²SCAN", "program": "dft", "energy_above_hull_meV_per_atom": 24, "magnetic_order": "antiferromagnetic"}, "notes_on_the_results": {"notes": ["At Ru the calculation gives a contact hyperfine field of size 3.4 T.", "By Löwdin's projections, Ru's d orbitals hold 7.54 electrons, and dxy + dx²−y² − (dxz + dyz)/2 − dz² is +0.02, with z along the axis of Vzz. These counts move charge from anions to cations, so they compare only between sites with like neighbours, and to about 0.03 electron. A positive imbalance makes Vzz more positive, but uneven p orbitals, which aren't counted, often outweigh it."]}, "run_times": {"this_property": ["r²SCAN single point with electric field gradients, 2 runs (10 atoms, spin-polarised): 78 s (1,152 k-points) and 2.5 min (2,304 k-points) on 16 vCPUs (AMD EPYC).", "r²SCAN single point (10 atoms, 540 k-points, spin-polarised): 52 s on 16 vCPUs (AMD EPYC).", "Together these used 75 vCPU-minutes."]}}